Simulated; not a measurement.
{"formula": "MnAu6Ge", "space_group": "I4/mmm", "property": "magnetic moments under pressure", "method": {"name": "r²SCAN, from cells of slightly less and more volume with the shape and atoms relaxed, at 0 K", "program": "dft", "known_error": "In our tests of r²SCAN on three strongly magnetic metals, the net moment's fall with pressure was within 12% of the measured one in two of them, but three times too small in YFe₂, and in 29 crystals whose d ln m/d ln V was 1 or more, another meta-GGA found no magnetic order in half, and typically differed by a factor of two in the rest."}, "notes": ["The values leave out spin–orbit coupling.", "The remaining notes are on the crystal's structure and ground state.", "r²SCAN can give a metal moments that are too large, or that the real one lacks, and can choose the wrong order."], "caution": "Some of these results are doubtful; see the notes after them.", "values": {"log_moment_slope_with_log_volume": 0.31, "hydrostatic_bulk_modulus_GPa": 114}, "structure": {"cell": {"a": 4.92, "c": 11.586}, "sites": [["Mn", "2a", 0, 0, 0], ["Au", "4e", 0, 0, 0.2446], ["Au", "8g", 0, 0.5, 0.1218], ["Ge", "2b", 0, 0, 0.5]], "relaxed_in": "r²SCAN", "starting_structure": "a calculated one from the Alexandria database"}, "ground_state": {"method": "r²SCAN", "program": "dft", "energy_above_hull_meV_per_atom": 87, "magnetic_order": "ferromagnetic"}, "notes_on_the_results": {"notes": ["With 2% less and more volume (steps of 0.02 in ln V), and the shape and atoms relaxed, in the same magnetic order, the pressure changes by +2.40 and −2.16 GPa, which is a bulk modulus of 114 GPa. Each 1% of volume changes a by 0.59% and c by −0.18%.", "The integral of the spin density's size, which is 0.61 μB per atom, changes by −0.65% when squeezed and by +0.58% when stretched, so d ln m/d ln V is 0.31. The net moment changes by −0.042 and +0.026 μB per formula unit.", "Its elastic constants didn't settle whether the structure is mechanically stable, and these results are for it with its symmetry kept."]}, "run_times": {"this_property": ["r²SCAN relaxation in a fixed cell, 5 runs (8 atoms, 600 k-points, spin-polarised): from 12 s (3 steps) to 46 s (1 step) on 16 vCPUs, summing to 1.8 min."]}}